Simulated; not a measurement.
{"formula": "AuP3", "space_group": "Pmmn", "property": "relaxed structure and formation energy", "method": {"name": "r²SCAN", "program": "our DFT code", "known_error": "On compounds other than oxides and halides in our tests, it missed measured formation enthalpies by 0.06 eV per atom and volumes by 1.6% on average. Its competing phases and elements may have used any of our builds. Put on one zero, their energies agreed within 0.13 meV per atom in nine of ten, but about one magnetic run in fifty ended in another state."}, "notes": ["A learned potential took the relaxation's first steps, and DFT finished it. No distortion of lower symmetry was looked for, except any that an order of spins or orbitals brings, so the crystal may be unstable against one.", "The values with spin–orbit coupling rest on a further run, with no atom moved. All the others leave it out. In our tests on six compounds, our DFT code and VASP differed by 0.01 eV per atom on average in the coupling's effect on the formation energy.", "The hull is built from a list of measured and predicted phases of these elements, in the same method. Most of those were relaxed by a learned potential and then loosely by DFT, which in a few left the potential's cell as it was.", "In our tests the cohesive energies of 22 transition metals missed by 0.4 eV per atom on average, and a compound carries its elements' errors in proportion.", "The states at the Fermi level are averaged over about 0.1 eV.", "A label such as P1 counts that element's sites, in the structure's order.", "The formation energy is relative to fcc Au and black P (measured enthalpies usually start from red P or else from white P, which lies higher).", "Our list of phases has no other structure of this formula, so none was compared."], "values": {"formation_energy_eV_per_atom": -0.008, "energy_above_hull_meV_per_atom": 99, "cohesive_energy_eV_per_atom": 3.4, "band_gap_eV": 0.0, "states_at_fermi_level_per_eV_per_atom": 0.21, "unenhanced_sommerfeld_coefficient_mJ_per_K2_per_mol_of_atoms": 0.49, "density_g_per_cm3": 6.21, "volume_Å3_per_atom": 19.39, "magnetic_order": "none", "formation_energy_with_spin_orbit_eV_per_atom": -0.021, "band_gap_with_spin_orbit_eV": 0.0, "states_at_fermi_level_with_spin_orbit_per_eV_per_atom": 0.22, "dimensions_of_bonding": 3, "is_polar": false, "nearest_neighbours_Å": {"P–P": 2.19, "Au–P": 2.4}, "neighbours": {"Au": "4 P (2 at 2.40 and 2 at 2.42 Å) [AuP₄ tetrahedron, angles 101 to 114°]", "P1": "2 P at 2.19 Å (118° apart) and 2 Au at 2.42 Å", "P2": "3 P (1 at 2.19 and 2 at 2.32 Å) and 1 Au at 2.40 Å"}, "shortest_distances_of_other_pairs_Å": {"Au–Au": 3.76}, "lowest_mixture_of_other_formulas": [{"formula": "Au2P3", "space_group": "C2/m", "share_of_atoms": 0.515, "formation_energy_eV_per_atom": -0.166, "structure_is_from": "the Materials Project"}, {"formula": "AuP10", "space_group": "P-1", "share_of_atoms": 0.485, "formation_energy_eV_per_atom": -0.045, "structure_is_by_analogy": true}], "energy_above_that_mixture_meV_per_atom": 99}, "structure": {"origin_choice": 2, "cell": {"a": 3.764, "b": 7.458, "c": 5.526}, "sites": [["Au", "2a", 0.25, 0.25, 0.102], ["P", "2b", 0.25, 0.75, 0.174], ["P", "4e", 0.25, 0.0016, 0.3773]], "relaxed_in": "r²SCAN", "before_relaxation": {"source": "a calculated one from the Alexandria database", "space_group": "Pmmn", "origin_choice": 2, "cell": {"a": 3.793, "b": 7.499, "c": 5.588}, "sites": [["Au", "2a", 0.25, 0.25, 0.0987], ["P", "2b", 0.25, 0.75, 0.1768], ["P", "4e", 0.25, 0.0019, 0.379]]}}, "notes_on_the_results": {"notes": ["Through its 4 P, Au shares corners with 2 Au (Au–P–Au 102°).", "No moments survive from a start with parallel spins.", "It has no gap, as the valence and conduction bands overlap, by at least 0.43 eV.", "With spin–orbit coupling it has no gap, as the valence and conduction bands overlap by at least 0.40 eV. Without it there is none, as they overlap by at least 0.43 eV. The two overlaps come from different k-points, so a change in them needn't all be the coupling's."]}, "run_times": {"relaxation_and_ground_state": ["The learned potential PET-MAD, first guess at the structure, which DFT may not use (8 atoms): 16 s on 4 vCPUs (AMD EPYC).", "Our DFT code, r²SCAN single point, 4 runs (8 atoms): from 6 s (210 k-points, light settings) to 14 s (600 k-points) on 4 vCPUs, summing to 41 s.", "Our DFT code, r²SCAN relaxation, 2 runs (8 atoms): 9 s (240 k-points, 8 steps) and 20 s (600 k-points, 6 steps) on 16 vCPUs (AMD EPYC).", "Our DFT code, r²SCAN single point with band energies, 2 runs (8 atoms, 280 k-points): 9 s (bands at 803 k-points) and 11 s (bands at 270 k-points) on 16 vCPUs (AMD EPYC).", "Our DFT code, r²SCAN single point with band energies, 2 runs (8 atoms, 280 k-points): 12 s (bands at 40 k-points) and 12 s (bands at 30 k-points) on 4 vCPUs (AMD EPYC).", "Our DFT code, r²SCAN single point with density of states (8 atoms, 128 k-points, 1,024-point k-mesh for the density of states): 10 s on 4 vCPUs (AMD EPYC).", "Our DFT code, r²SCAN+SOC single point with density of states (8 atoms, 128 k-points, 1,024-point k-mesh for the density of states): 10 s on 16 vCPUs (AMD EPYC).", "Our DFT code, r²SCAN+SOC single point with band energies (8 atoms, 128 k-points, bands at 16 k-points): 7 s on 16 vCPUs (AMD EPYC).", "Together these used 24 vCPU-minutes."]}}